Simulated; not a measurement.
{"formula": "ZrTi2NiPd3As4", "space_group": "Pm", "property": "orbital make-up of the electronic states", "method": {"name": "r²SCAN, with Löwdin's projections of the states", "program": "our DFT code", "known_error": "In our tests on 61 crystals, our DFT code and VASP agreed within 0.05 eV on a centre and 1 point on a share nine times in ten, but another choice of orbitals often changes a share by 10 to 60% of itself, and typically moves a centre by 0.1 eV, or by 0.3 for an early metal's d and 0.7 for a metal's p."}, "notes": ["Our DFT code projects the states on free atoms' orbitals, made orthogonal by Löwdin's method, and our own script averages over energy, so counts and shares are approximate.", "A shell's centre is the mean energy of the middle 80% of its filled states, over all its element's atoms, and its marks are the means around their 10% and 90% points. Its count includes its share of the bonds, so a formally empty shell has one too.", "Energies are from the Fermi level, and states are counted down to −12 eV, or −17 for Zr 4d, Ti 3d, As 4s and As 4p. A shell may have gaps between its marks, so its centre is a mean and needn't be a level. Weight in a distant band can pull a mark far out, and the centre too.", "Densities of states are of both spins, and are converged to about 5%, except beside narrow peaks and in dips. Those at the Fermi level are averaged over about 0.1 eV, so beside a steep edge they take in its tail.", "The rest of the states lies in shells that aren't named, such as most elements' outer s, or in no orbital, as between the atoms. Most metals' empty p shells aren't projected on, so their neighbours' counts and shares take in part of that weight."], "caution": "The crystal's structure or ground state is in some doubt; see the notes after the results.", "values": {"filled_shells": {"Zr 4d": {"electrons_per_atom": 3.1, "centre_eV": -3.06, "lower_mark_eV": -7.9, "upper_mark_eV": -0.8}, "Ti 3d": {"electrons_per_atom": 2.9, "centre_eV": -2.21, "lower_mark_eV": -5.9, "upper_mark_eV": -0.5}, "Ni 3d": {"electrons_per_atom": 8.9, "centre_eV": -2.1, "lower_mark_eV": -3.9, "upper_mark_eV": -1.0}, "Pd 4d": {"electrons_per_atom": 9.2, "centre_eV": -3.95, "lower_mark_eV": -5.8, "upper_mark_eV": -1.8}, "As 4s": {"electrons_per_atom": 1.6, "centre_eV": -12.09, "lower_mark_eV": -12.9, "upper_mark_eV": -7.4}, "As 4p": {"electrons_per_atom": 3.8, "centre_eV": -4.19, "lower_mark_eV": -6.4, "upper_mark_eV": -1.2}}, "states_at_the_fermi_level_per_eV_per_atom": 0.16, "mean_states_per_eV_per_atom_in_ranges_from_the_fermi_level": {"−1.5 to 0 eV": 0.58, "−0.3 to 0 eV": 0.17, "0 to 0.3 eV": 0.5, "0 to 1.5 eV": 0.77}, "shares_at_the_fermi_level_percent": {"Ti 3d": 48, "As 4p": 15, "Pd 4d": 11, "Ni 3d": 10, "Zr 4d": 10, "As 4s": 1, "the rest": 4}, "states_at_the_fermi_level_per_eV_per_atom_of_its_element": {"Zr 4d": 0.19, "Ti 3d": 0.43, "Ni 3d": 0.19, "Pd 4d": 0.066, "As 4s": 0.004, "As 4p": 0.069}}, "structure": {"cell": {"a": 6.42, "b": 3.831, "c": 7.442, "beta": 90.19}, "sites": [["Zr", "1a", 0, 0, 0], ["Ti", "1b", 0.0774, 0.5, 0.6185], ["Ti", "1b", 0.5654, 0.5, 0.488], ["Ni", "1b", 0.168, 0.5, 0.2557], ["Pd", "1a", 0.3782, 0, 0.7374], ["Pd", "1a", 0.9122, 0, 0.3707], ["Pd", "1b", 0.6726, 0.5, 0.872], ["As", "1a", 0.3079, 0, 0.4018], ["As", "1a", 0.7896, 0, 0.6781], ["As", "1b", 0.2837, 0.5, 0.9441], ["As", "1b", 0.7594, 0.5, 0.1949]], "relaxed_in": "r²SCAN", "starting_structure": "a calculated one from the Open Quantum Materials Database"}, "ground_state": {"method": "r²SCAN", "program": "our DFT code", "energy_above_hull_meV_per_atom": 27, "magnetic_order": "none"}, "notes_on_the_results": {"notes": ["Within 1.5 eV of the Fermi level the density of states, per eV and atom and averaged over about 0.1 eV, is highest (1.04) at the upper end of that range. Within 1.5 eV of the Fermi level it is lowest (0.15) at −0.05 eV.", "The remaining notes are on the crystal's structure and ground state.", "The ground state's bands, in r²SCAN, touch or overlap only slightly, and that functional can close a real gap."]}, "run_times": {"this_property": ["Our DFT code, r²SCAN single point with density of states (11 atoms, 270 k-points, 1,530-point k-mesh for the density of states): 81 s on 16 vCPUs (AMD EPYC)."]}}